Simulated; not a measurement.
{"material": "amorphous Ta₃₆Ti₂₈Si₂₃Nb₁₃ oxide", "family": "optical oxide films and glasses", "design": {"base": "Ta", "second": "Ti", "second_percent": 28, "third": "Nb", "third_percent": 13, "fourth": "Si", "fourth_percent": 23}, "nominal_atomic_percent": {"Nb": 4.01, "O": 69.18, "Si": 7.09, "Ta": 11.09, "Ti": 8.63}, "method": "One cell of this glass, which learned potentials quenched from the melt and DFT then relaxed. One cell's values scatter about the glass's. Springs kept the hot anions from pairing. So fast a quench leaves more disorder than a real glass has, and the composition may really crystallise or unmix. VASP then calculated the cells in r²SCAN+rVV10 at one k-point, without spin. A cell counts as relaxed if no force is over 0.15 eV/Å. A learned potential proposes how the ions follow a strain or a field, and directions in which it slides are pinned. That can leave one cell's modulus a fifth too high. The moduli are Voigt's averages, an upper bound. Neighbours are counted within 1.32 times the cation's usual distance to its three nearest anions, and their means are over the cations. The mean bond length averages each kind of bond's median. The formation energy is from the elements' crystals and molecules, whose runs had their own cutoff and k-meshes, with no correction. The electrons' responses are plain r²SCAN's. The spectrum is of independent electrons on a finer mesh, with the empty bands raised by HSE06's shift. Tauc's line is fitted where α is 30,000 to 200,000 per cm, and no gap is given where it ends well below the cells' lowest transitions. The index is at 633 nm, from ε∞ in a finite field, with that spectrum's dispersion.", "check_against_measurements": {"summary": "Against measurements on dense films and bulk glasses of oxides and oxynitrides, this method's mean error, and its root-mean-square error in a change, were: density 1% low and 5% (45 cases); Young's modulus 18% low and 21% (29 cases); index 1% high and 3% (34 cases); dielectric constant κ 3% low and 37% (76 cases); Tauc gap 13% low and 23% (31 cases, and 1 with no value). Over amorphous materials of all sorts, they were 1% high and 2% for 50 bond lengths, and 1% high and 13% for 53 coordination numbers. No formation energy or thermal conductivity was compared.", "properties": {"density": {"bar": "met", "least_change_taken_as_resolved": "12%"}, "Young's modulus": {"bar": "missed, with an error in a change of 21% (23% among films), against a bar of 11% and 64% for predicting no change", "least_change_taken_as_resolved": "26%"}, "refractive index": {"bar": "missed, with an error in a change of 4.1% among films, against a bar of 3.5% and 19% for predicting no change", "least_change_taken_as_resolved": "7%"}, "dielectric constant κ": {"bar": "missed, with an error in a change of 37% (45% among films), against a bar of 15% and 90% for predicting no change", "least_change_taken_as_resolved": "57%"}, "Tauc gap": {"bar": "missed, with an error in a change of 23%, against a bar of 9% and 39% for predicting no change", "least_change_taken_as_resolved": "26%"}, "mean bond length": {"bar": "missed, with an error in a change of 2.7% among films, against a bar of 2% and 22% for predicting no change", "least_change_taken_as_resolved": "4%"}, "mean coordination number": {"bar": "missed, with an error in a change of 13% (15% among films), against a bar of 10% and 69% for predicting no change", "least_change_taken_as_resolved": "17%"}}}, "atoms_in_the_cell": {"Nb": 4, "O": 67, "Si": 7, "Ta": 10, "Ti": 9}, "density_g_per_cm3": 4.649, "youngs_modulus_gpa": 86.464, "mean_coordination": 5.067, "mean_bond_length_angstrom": 1.857, "formation_energy_ev_per_atom": -3.042, "static_dielectric_constant": 12.89, "refractive_index": 1.99, "tauc_gap_ev": 4.63, "bulk_modulus_gpa": 63.438, "shear_modulus_gpa": 33.965, "electronic_dielectric_constant": 3.795, "hse06_gap_between_levels_at_gamma_ev": 4.656, "failures": [], "structure_from_the_learned_potential": {"cubic_cell_side_angstrom": 11.137, "positions_angstrom": {"Nb": [[9.683, 2.922, 7.488], [5.863, 3.078, 8.15], [4.824, 6.03, 2.546], [2.419, 1.964, 8.252]], "O": [[10.058, 6.919, 2.041], [0.505, 2.245, 7.513], [4.597, 7.415, 1.218], [0.931, 5.655, 9.199], [3.406, 4.865, 1.687], [9.945, 1.999, 2.579], [6.347, 8.838, 8.438], [0.007, 1.494, 0.146], [3.572, 5.372, 10.062], [1.243, 0.96, 4.818], [10.461, 7.136, 7.014], [10.397, 10.676, 3.536], [7.642, 3.678, 3.63], [6.09, 5.186, 1.312], [7.891, 2.566, 7.044], [7.602, 6.305, 8.358], [1.009, 6.272, 3.459], [10.286, 2.878, 5.488], [7.589, 8.382, 1.361], [4.631, 4.239, 3.739], [4.274, 1.628, 2.912], [1.003, 0.161, 1.995], [6.899, 10.335, 10.463], [1.082, 4.622, 6.171], [6.369, 4.218, 9.447], [3.609, 8.392, 9.355], [8.507, 1.117, 4.877], [9.879, 4.742, 7.628], [4.115, 2.766, 8.729], [5.712, 10.935, 4.725], [9.406, 2.334, 9.264], [2.725, 0.298, 7.723], [8.155, 0.117, 2.585], [10.238, 4.577, 3.218], [8.262, 9.685, 4.734], [3.071, 10.196, 3.536], [8.618, 0.813, 0.26], [6.082, 6.897, 10.198], [2.369, 2.395, 1.202], [7.609, 10.649, 7.077], [1.985, 9.682, 10.944], [6.946, 1.541, 9.42], [5.674, 4.264, 6.706], [9.58, 9.82, 1.002], [2.234, 0.895, 10.026], [5.713, 10.428, 1.857], [1.287, 9.472, 8.223], [8.046, 7.972, 6.518], [4.529, 10.748, 9.327], [11.045, 8.03, 10.955], [10.062, 9.72, 6.66], [1.836, 3.389, 3.82], [8.606, 6.007, 0.052], [5.673, 1.072, 7.374], [6.134, 6.14, 3.923], [1.387, 8.561, 2.095], [2.233, 7.047, 0.129], [3.604, 7.126, 3.653], [1.762, 7.169, 6.867], [8.48, 8.229, 9.88], [1.147, 9.025, 4.929], [0.608, 5.087, 1.021], [2.821, 2.626, 6.447], [5.988, 2.463, 5.01], [7.93, 3.304, 0.125], [7.946, 5.245, 5.689], [1.624, 3.263, 10.032]], "Si": [[1.34, 8.367, 0.469], [8.226, 1.998, 10.372], [7.15, 7.635, 9.186], [8.882, 10.95, 3.985], [1.526, 1.964, 11.04], [8.494, 9.479, 6.328], [11.053, 5.685, 2.378]], "Ta": [[10.289, 0.459, 1.526], [4.157, 7.07, 10.529], [6.239, 10.753, 8.754], [7.443, 10.211, 1.095], [6.714, 0.993, 5.744], [1.201, 2.8, 5.542], [3.27, 3.239, 2.664], [9.275, 7.756, 0.496], [0.563, 8.675, 6.748], [6.383, 4.443, 4.83]], "Ti": [[2.718, 10.104, 9.325], [8.647, 6.309, 6.921], [9.356, 3.156, 3.813], [0.655, 5.819, 7.41], [7.164, 4.952, 11.046], [4.644, 11.024, 3.216], [1.759, 5.134, 10.676], [1.962, 7.766, 3.627], [1.256, 10.725, 3.693]]}}, "structure_relaxed_by_dft": {"cubic_cell_side_angstrom": 11.15, "positions_angstrom": {"Nb": [[9.697, 2.927, 7.523], [5.89, 3.074, 8.162], [4.823, 6.052, 2.558], [2.416, 1.984, 8.282]], "O": [[10.036, 6.906, 2.028], [0.467, 2.234, 7.524], [4.6, 7.434, 1.215], [0.93, 5.651, 9.225], [3.401, 4.901, 1.698], [9.951, 1.991, 2.598], [6.349, 8.839, 8.434], [0.014, 1.493, 0.158], [3.575, 5.356, 10.094], [1.214, 0.968, 4.832], [10.483, 7.148, 7.028], [10.42, 10.674, 3.53], [7.619, 3.662, 3.626], [6.091, 5.209, 1.332], [7.898, 2.536, 7.056], [7.588, 6.296, 8.334], [0.971, 6.252, 3.464], [10.275, 2.906, 5.498], [7.609, 8.411, 1.35], [4.642, 4.261, 3.747], [4.33, 1.674, 2.904], [1.016, 0.166, 2.003], [6.964, 10.331, 10.438], [1.038, 4.64, 6.171], [6.399, 4.219, 9.456], [3.617, 8.401, 9.373], [8.539, 1.123, 4.875], [9.875, 4.747, 7.661], [4.137, 2.76, 8.726], [5.752, 10.973, 4.696], [9.395, 2.376, 9.304], [2.739, 0.308, 7.755], [8.188, 0.112, 2.582], [10.219, 4.562, 3.212], [8.276, 9.703, 4.738], [3.103, 10.28, 3.525], [8.627, 0.816, 0.262], [6.09, 6.887, 10.208], [2.374, 2.419, 1.209], [7.63, 10.65, 7.086], [1.985, 9.685, 10.95], [6.938, 1.549, 9.449], [5.709, 4.284, 6.724], [9.605, 9.826, 0.976], [2.254, 0.886, 10.055], [5.724, 10.489, 1.813], [1.297, 9.488, 8.233], [8.072, 7.967, 6.518], [4.548, 10.758, 9.367], [11.058, 8.027, 10.966], [10.086, 9.724, 6.652], [1.844, 3.393, 3.837], [8.608, 5.996, 0.025], [5.687, 1.056, 7.383], [6.121, 6.17, 3.956], [1.38, 8.565, 2.101], [2.236, 7.047, 0.132], [3.573, 7.142, 3.646], [1.769, 7.169, 6.876], [8.49, 8.209, 9.868], [1.176, 9.045, 4.927], [0.598, 5.083, 1.024], [2.778, 2.651, 6.483], [6.005, 2.477, 5.052], [7.908, 3.298, 0.173], [7.994, 5.229, 5.673], [1.637, 3.244, 10.024]], "Si": [[1.341, 8.373, 0.467], [8.217, 2.014, 10.401], [7.144, 7.626, 9.177], [8.909, 10.959, 3.985], [1.54, 1.959, 11.06], [8.514, 9.478, 6.33], [11.032, 5.672, 2.371]], "Ta": [[10.299, 0.454, 1.528], [4.16, 7.07, 10.545], [6.254, 10.76, 8.756], [7.463, 10.247, 1.077], [6.749, 1.003, 5.76], [1.167, 2.807, 5.543], [3.281, 3.264, 2.673], [9.279, 7.766, 0.477], [0.581, 8.689, 6.753], [6.384, 4.463, 4.849]], "Ti": [[2.739, 10.124, 9.339], [8.669, 6.301, 6.925], [9.336, 3.145, 3.823], [0.661, 5.832, 7.427], [7.163, 4.953, 11.076], [4.68, 11.083, 3.197], [1.768, 5.131, 10.699], [1.922, 7.742, 3.633], [1.281, 10.746, 3.694]]}}, "run_times": ["melt and quench on the learned potential PET-MAD-S 1.6 (with VASP's single points, to correct its pressure), 6 runs (97 to 104 atoms): 8,253 to 11,257 s each on 4 vCPUs (AMD EPYC).", "r²SCAN+rVV10 relaxation in VASP, 6 runs (97 to 104 atoms): 413 to 1,963 s each on 16 vCPUs (AMD EPYC, Intel Xeon).", "r²SCAN response to a field in VASP, 4 runs (97 to 104 atoms): 1,319 to 2,262 s each on 16 vCPUs (AMD EPYC, Intel Xeon).", "r²SCAN+rVV10 force constants in VASP, 4 runs (97 to 104 atoms): 699 to 1,674 s each on 16 vCPUs (AMD EPYC, Intel Xeon).", "r²SCAN+rVV10 elastic constants in VASP, with no result: 1,406 s on 16 vCPUs (AMD EPYC).", "HSE06 levels in VASP, 4 runs (97 to 104 atoms): 255 to 430 s each on 16 vCPUs (AMD EPYC).", "r²SCAN optical spectrum in VASP, 4 runs (97 to 104 atoms): 491 to 921 s each on 16 vCPUs (AMD EPYC, Intel Xeon).", "r²SCAN+rVV10 elastic constants in VASP, 5 runs (97 to 101 atoms): 1,090 to 1,657 s each on 16 vCPUs (AMD EPYC, Intel Xeon).", "r²SCAN response to a field in VASP (again, by damped steps, as the Born charges had missed their sum rule) (101 atoms): 5,255 s on 16 vCPUs (AMD EPYC)."]}